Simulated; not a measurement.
{"formula": "K3Dy2HoSe6", "space_group": "C2/m", "property": "band gap", "method": {"name": "HSE06, without phonons or spin–orbit coupling", "program": "our DFT code", "known_error": "In our tests on six semiconductors with 4f electrons in the core, HSE06's gap was narrower than the measured one, mostly an edge of absorption, by 0.35 eV on average and by up to 0.6."}, "notes": ["HSE06's band edges were sought on its k-mesh, at points where the ground state's bands lie at or near their edges, and where its own levels pointed to a narrower gap. So a place that symmetry doesn't fix is usually taken from those bands, and is only rough.", "Real 4f levels can lie within the gap, and absorb light below it.", "Coordinates of k are in the reciprocal axes of the conventional cell.", "The remaining notes are on the crystal's structure and ground state.", "Dy and Ho are calculated as trivalent, with their 4f electrons held in the core, so those moments and levels are left out. Their PAW files are pslibrary's, regenerated with an added f projector that was set by agreement with VASP."], "values": {"band_gap_eV": 2.71, "gap_type": "indirect", "valence_top_at": "Γ", "conduction_bottom_at": "zone-boundary point k = (0, 1, 0)", "least_direct_gap_eV": 3.26, "least_direct_gap_at": "near k = (0, 0.85, 0)"}, "structure": {"cell": {"a": 7.205, "b": 12.477, "c": 7.924, "beta": 107.65}, "sites": [["K", "2a", 0, 0, 0], ["K", "4g", 0, 0.3331, 0], ["Dy", "4h", 0, 0.1666, 0.5], ["Ho", "2d", 0, 0.5, 0.5], ["Se", "4i", 0.2369, 0, 0.7073], ["Se", "8j", 0.2352, 0.3339, 0.7072]], "relaxed_in": "r²SCAN+rVV10", "starting_structure": "a calculated one from the Alexandria database"}, "ground_state": {"method": "r²SCAN+rVV10", "program": "our DFT code", "energy_above_hull_meV_per_atom": 0, "band_gap_eV": 2.24, "magnetic_order_without_4f_moments": "none"}, "run_times": {"this_property": ["Our DFT code, HSE06 single point with band energies (12 atoms, 30 k-points, bands at 6 k-points): 4.7 min on 16 vCPUs (Intel Xeon)."]}}